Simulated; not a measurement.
{"formula": "Ca3TeSe2", "space_group": "Immm", "property": "spin–orbit splittings at the band edges", "method": {"name": "r²SCAN with spin–orbit coupling", "program": "dft", "known_error": "In our tests on 11 semiconductors with no atom heavier than tellurium, r²SCAN's split-off energies were typically 5% under the measured ones (in Carrier and Wei, arXiv:cond-mat/0403409), while its gaps are usually too narrow, and its spin splittings have had only one test against measurement (Sakano et al., arXiv:1205.3005)."}, "notes": ["The bands, and so the gap, were made self-consistent with spin–orbit coupling, with no atom moved.", "The crystal has an inversion, which with time reversal keeps every level twofold, so no band's spins are split.", "Coordinates of k are in the reciprocal axes of the conventional cell.", "The remaining notes are on the crystal's structure and ground state.", "The gap in r²SCAN+rVV10 is typically 20 to 30% too narrow, by our tests.", "With spin–orbit coupling a gap in r²SCAN+rVV10 is usually too narrow, so it needn't be nearer the real one than the gap without."], "structure": {"cell": {"a": 4.271, "b": 6.082, "c": 12.859}, "sites": [["Ca", "2a", 0, 0, 0], ["Ca", "4i", 0, 0, 0.3222], ["Te", "2d", 0.5, 0, 0.5], ["Se", "4j", 0.5, 0, 0.1651]], "relaxed_in": "r²SCAN+rVV10", "starting_structure": "a calculated one from the Alexandria database"}, "values": {"r²SCAN_gap_without_the_coupling_eV": 2.08, "r²SCAN_gap_with_the_coupling_eV": 1.93, "valence_top_at": "Γ", "conduction_bottom_at": "zone-boundary point k = (0.5, 0, 0.5)", "valence_split_off_energy_eV": 0.6, "valence_spin_splitting_meV": 0, "valence_spin_splitting_coefficient_α_eV_Å": 0, "conduction_spin_splitting_meV": 0, "conduction_spin_splitting_coefficient_α_eV_Å": 0}, "ground_state": {"method": "r²SCAN+rVV10", "program": "dft", "energy_above_hull_meV_per_atom": 25, "magnetic_order": "none"}, "notes_on_the_results": {"notes": ["Without the coupling, the valence edge at Γ has three levels within 226 meV. With it, the second pair of levels there lies 168 meV lower than the first, and the third 709 meV lower. That fits one threefold level which the crystal field has split, with a split-off energy of 603 meV, though the levels' orbitals weren't examined.", "Without the coupling, the conduction edge isn't a threefold level that lies clear of the other bands, so it gets no split-off energy."]}, "run_times": {"this_property": ["r²SCAN single point, 2 runs (6 atoms): 5 s (72 k-points) and 8 s (240 k-points) on 4 vCPUs (AMD EPYC).", "r²SCAN single point with band energies, 2 runs (6 atoms, 72 k-points): 9 s (bands at 24 k-points) and 14 s (bands at 78 k-points) on 4 vCPUs (AMD EPYC).", "r²SCAN+SOC single point with band energies (6 atoms, 72 k-points, with a search for the band edges over many further k-points): 10 s on 16 vCPUs (AMD EPYC).", "Together these used 5.1 vCPU-minutes."]}}